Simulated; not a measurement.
{"formula": "GdAg2", "space_group": "I4/mmm", "property": "relaxed structure and ground state", "method": {"name": "PBE", "program": "dft", "in_general": "The crystal is relaxed with density functional theory in a plane-wave PAW code, using PBE, a GGA functional, with spin. DFT starts from a learned potential's guess (PET-MAD or PET-OMat) where that lies near the starting structure, and from the starting structure too where the guess goes far. A few collinear magnetic orders are tried wherever a moment survives, and the relaxation keeps the starting symmetry unless such an order lowers it. All this is at 0 K, for perfectly ordered crystals, without zero-point energy, spin–orbit coupling, a Hubbard U or long-range dispersion forces."}, "structure": {"cell": {"a": 3.781, "c": 9.39}, "sites": [["Gd", "2a", 0, 0, 0], ["Ag", "4e", 0, 0, 0.3286]], "relaxed_in": "PBE", "starting_structure": "a measured one from the Crystallography Open Database", "before_relaxation": {"space_group": "I4/mmm", "cell": {"a": 3.743, "c": 9.352}, "sites": [["Gd", "2a", 0, 0, 0], ["Ag", "4e", 0, 0, 0.327]]}}, "values": {"volume_Å3_per_atom": 22.37, "density_g_per_cm3": 9.23, "formation_energy_eV_per_atom": -0.297, "band_gap_eV": 0.0, "magnetic_order": "antiferromagnetic", "net_spin_moment_μB_per_formula_unit": 0.0, "largest_atomic_spin_moment_μB": 7.0}, "measured": ["Measured at an unlisted temperature: a = 3.743 Å and c = 9.352 Å (Gignoux et al., Journal of Magnetism and Magnetic Materials, 1991; COD 1509804). The relaxed volume is 2.5% larger. In the measured cell, the relaxed fractional coordinates put every atom within 0.02 Å of its measured place."], "notes_on_the_results": {"notes": ["Relaxed GdAg₂: space group I4/mmm, 3 atoms in the primitive cell, 22.37 Å³ per atom, 9.23 g/cm³", "Neighbours: Gd has 10 Ag (2 at 3.09 and 8 at 3.12 Å) and 4 Gd at 3.78 Å. Ag has 5 Ag (4 at 3.05 and 1 at 3.22 Å) and 5 Gd (1 at 3.09 and 4 at 3.12 Å).", "Formation energy: −0.297 eV per atom, from hcp Gd (space group P6_3/mmc, antiferromagnetic in PBE, unlike the real metal) and fcc Ag (space group Fm-3m).", "Magnetism: antiferromagnetic, with no net moment. Spins are opposed in all of the Gd–Gd pairs at 3.78 Å and in none at 5.35 Å. The spins form alternating (110) layers, 2.7 Å apart. The moments within atomic spheres, whose radii are about 0.4 of each atom's shortest bond and so grow with it, are Gd ±7.00 μB.", "This is the lowest state found from four collinear starts. On the structure relaxed from parallel spins, rougher runs with fewer k-points give the states these energies in meV per Gd, by the share of Gd–Gd pairs that are opposed: this order (all at 3.78 Å and half at 5.41 Å), −10.4; half at 3.78 Å and half at 5.41 Å, −5.4; none at 3.78 Å and all at 5.41 Å, −1.3; parallel, 0. With each relaxed and with the full k-points, this state lies 10.3 meV per Gd below parallel spins.", "Band gap (PBE): none, so it is a metal. The density of states at the Fermi level, averaged over about 0.1 eV, is 0.51 per eV per atom."]}, "run_times": {"this_calculation": ["PBE single point, 6 runs (spin-polarised): from 3 s (3 atoms, 147 k-points) to 11 s (6 atoms, 256 k-points, light settings) on 4 vCPUs (AMD EPYC), summing to 42 s.", "PBE single point (6 atoms, 1,600 k-points, spin-polarised): 25 s on 16 vCPUs (Intel Xeon).", "PBE relaxation (3 atoms, 576 k-points, spin-polarised, 5 steps): 6 s on 4 vCPUs (AMD EPYC).", "PBE relaxation, 3 runs (spin-polarised, 4 steps): from 7 s (3 atoms, 3,087 k-points) to 15 s (6 atoms, 1,600 k-points) on 16 vCPUs, summing to 34 s.", "PBE single point with band energies (6 atoms, 1,600 k-points, bands at 274 k-points, spin-polarised): 79 s on 16 vCPUs (Intel Xeon).", "Together these used 40 vCPU-minutes."]}}